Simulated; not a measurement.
{"material": "amorphous Si₀.₈Ta₀.₂O₂.₁ on GaSb", "family": "amorphous insulators on silicon, germanium and other cubic channels", "design": {"channel": "GaSb", "host": "Si", "guest": "Ta", "share": 0.2, "nitrogen": 0}, "what": "one periodic stack of amorphous Si₀.₈Ta₀.₂O₂.₁ and GaSb(001), with two interfaces", "formula": "Ga48Ta10O117Sb40Si40", "method": "A stack is periodic, with two abrupt interfaces on GaSb(001), and has no native oxide, interlayer, hydrogen or fixed charge. Both of the channel's faces end in Ga. The insulator has just enough extra anions to take the electrons of the faces' cut bonds. The insulator was melted and quenched between the faces by the learned potential PET-MAD, with every mass set to 25 u, under restraints that keep the channel whole, its back bonds free of anions, the anions apart and the film unpolarised. Then r²SCAN relaxed it for up to about eight steps at one k-point, with the channel's inner planes held, and lined up the two sides by the potentials at their atoms. The insulator's edges are medians over 6 cells of the glass alone, which PET-MAD quenched and r²SCAN relaxed. They are from PBE0 with 1/ε∞ of exact exchange, in one snapshot of PET-MAD's zero-point and 300 K vibrations. The channel's edges are HSE06's at r²SCAN's lattice, with the valence edge raised as spin–orbit coupling raises r²SCAN's. The code is our DFT code, but for the channel's lattice and spin–orbit shift and the glass's ε∞, which are VASP's.", "check_against_measurements": {"summary": "This method failed its check, against internal photoemission from one group on 12 channels and photoemission from seven groups on silicon. Between channels, a change in the insulator's conduction edge over the channel's valence edge was 0.68 eV off (root mean square), where 0.5 was allowed and predicting no change gives 0.70. A change of insulator was 0.69 eV off for electrons, against 0.64, and 0.87 for holes, against 0.92. Without silica, both were about twice as far off as predicting no change. Against internal photoemission, the conduction edges of insulators other than silica lay 0.5 eV too low on silicon, on average, and 0.5 eV too high on germanium. Barriers for holes were 0.7 eV too high on average, and Al₂O₃'s and HfO₂'s on silicon 0.9 to 2.3 eV too high. Nine of the alloy channels weren't compared, SiGe among them. The channel's gap, which the barrier for electrons subtracts, is unchecked, as are the density, the permittivity and the bonds.", "properties": {}}, "caveats": ["The potential feels no long-range field, and it sets where the ions near the interface end up, and so the interface's dipole. Melting eight pairs again in r²SCAN moved their mean barriers by up to 0.7 eV, and the standard errors leave that out.", "A stack has a gap if r²SCAN gives it over 0.3 eV at its one k-point. The others are averaged in, and the mean is unsound if they are the majority.", "By our own rule, a cell is partly crystallised if its cations' strongest Bragg peak is over half a perfect crystal's. Glassy ones have 0.15 to 0.4 of it, and some lie between.", "The hybrid's gaps of these glasses can miss those of real films by about 2 eV either way. Silica's is 9.9 eV against a measured 8.9 (Afanas'ev and Stesmans, 2000)."], "this_stack": {"electron_barrier_ev": 2.777, "hole_barrier_ev": 4.948, "r2scan_gap_at_one_k_point_ev": 1.03}, "mean_of_all_stacks": {"electron_barrier_ev": 2.719, "hole_barrier_ev": 5.01, "percent_with_a_gap": 90.0}, "partly_crystallised": false, "strongest_bragg_peak_of_the_cations": 0.17, "mean_atom_of_the_channel_faces": {"bonds_to_insulator_anions": 2.0, "bonds_to_insulator_cations": 0.062, "bonds_along_the_face": 0.0, "share_with_under_four_bonds": 0.125}, "largest_force_left_ev_angstrom": 0.046, "quench_ps": 13.8, "structure_from_learned_potential": {"lattice_angstrom": [[12.272, 0.0, 0.0], [0.0, 12.272, 0.0], [0.0, 0.0, 33.092]], "sites_fractional": [["Ga", 0.0175, 0.0032, 0.4581], ["Ga", 0.2144, 0.2099, 0.4386], ["Ga", 0.0174, 0.4487, 0.4761], ["Ga", 0.2951, 0.7789, 0.4772], ["Ga", 0.536, 0.0291, 0.4674], ["Ga", 0.7239, 0.2294, 0.457], ["Ga", 0.4983, 0.4992, 0.4567], ["Ga", 0.7905, 0.7929, 0.4724], ["Sb", 0.1189, 0.3822, 0.4102], ["Sb", 0.3833, 0.1087, 0.4142], ["Sb", 0.1356, 0.8589, 0.4205], ["Sb", 0.3774, 0.6404, 0.4175], ["Sb", 0.6295, 0.3806, 0.4134], ["Sb", 0.8733, 0.121, 0.4155], ["Sb", 0.6346, 0.8784, 0.4208], ["Sb", 0.881, 0.6188, 0.4282], ["Ga", 0.9941, 0.2461, 0.369], ["Ga", 0.2452, 0.9925, 0.371], ["Ga", 0.9947, 0.7418, 0.3752], ["Ga", 0.2574, 0.5109, 0.3699], ["Ga", 0.499, 0.25, 0.3713], ["Ga", 0.7482, 0.9989, 0.3701], ["Ga", 0.5074, 0.7575, 0.3715], ["Ga", 0.7581, 0.5134, 0.3732], ["Sb", 0.125, 0.125, 0.3245], ["Sb", 0.375, 0.375, 0.3245], ["Sb", 0.125, 0.625, 0.3245], ["Sb", 0.375, 0.875, 0.3245], ["Sb", 0.625, 0.125, 0.3245], ["Sb", 0.875, 0.375, 0.3245], ["Sb", 0.625, 0.625, 0.3245], ["Sb", 0.875, 0.875, 0.3245], ["Ga", 0.0, 0.0, 0.2781], ["Ga", 0.25, 0.25, 0.2781], ["Ga", 0.0, 0.5, 0.2781], ["Ga", 0.25, 0.75, 0.2781], ["Ga", 0.5, 0.0, 0.2781], ["Ga", 0.75, 0.25, 0.2781], ["Ga", 0.5, 0.5, 0.2781], ["Ga", 0.75, 0.75, 0.2781], ["Sb", 0.125, 0.375, 0.2318], ["Sb", 0.375, 0.125, 0.2318], ["Sb", 0.125, 0.875, 0.2318], ["Sb", 0.375, 0.625, 0.2318], ["Sb", 0.625, 0.375, 0.2318], ["Sb", 0.875, 0.125, 0.2318], ["Sb", 0.625, 0.875, 0.2318], ["Sb", 0.875, 0.625, 0.2318], ["Ga", 0.0, 0.25, 0.1854], ["Ga", 0.25, 0.0, 0.1854], ["Ga", 0.0, 0.75, 0.1854], ["Ga", 0.25, 0.5, 0.1854], ["Ga", 0.5, 0.25, 0.1854], ["Ga", 0.75, 0.0, 0.1854], ["Ga", 0.5, 0.75, 0.1854], ["Ga", 0.75, 0.5, 0.1854], ["Sb", 0.125, 0.125, 0.1391], ["Sb", 0.375, 0.375, 0.1391], ["Sb", 0.125, 0.625, 0.1391], ["Sb", 0.375, 0.875, 0.1391], ["Sb", 0.625, 0.125, 0.1391], ["Sb", 0.875, 0.375, 0.1391], ["Sb", 0.625, 0.625, 0.1391], ["Sb", 0.875, 0.875, 0.1391], ["Ga", 0.9996, 0.9996, 0.0886], ["Ga", 0.2429, 0.2561, 0.0948], ["Ga", 0.0003, 0.5006, 0.0955], ["Ga", 0.2471, 0.7595, 0.0913], ["Ga", 0.5064, 0.9899, 0.0933], ["Ga", 0.751, 0.2481, 0.0903], ["Ga", 0.5001, 0.5008, 0.094], ["Ga", 0.7552, 0.7504, 0.09], ["Sb", 0.1128, 0.3754, 0.0478], ["Sb", 0.369, 0.1202, 0.0571], ["Sb", 0.1304, 0.8794, 0.0405], ["Sb", 0.3828, 0.6321, 0.048], ["Sb", 0.6129, 0.3711, 0.048], ["Sb", 0.8764, 0.1316, 0.0392], ["Sb", 0.6339, 0.8793, 0.0405], ["Sb", 0.8983, 0.6308, 0.0463], ["Ga", 0.958, 0.3006, 0.9942], ["Ga", 0.2462, 0.0425, 0.9989], ["Ga", 0.0647, 0.7103, 0.994], ["Ga", 0.2382, 0.5132, 0.0107], ["Ga", 0.5111, 0.2044, 0.0087], ["Ga", 0.7252, 0.0355, 0.992], ["Ga", 0.5393, 0.7152, 0.9989], ["Ga", 0.7556, 0.4988, 0.0145], ["O", 0.2888, 0.9025, 0.5074], ["O", 0.6805, 0.0065, 0.8592], ["O", 0.9115, 0.1088, 0.6426], ["O", 0.5198, 0.6027, 0.8566], ["Si", 0.7955, 0.8215, 0.7645], ["O", 0.0105, 0.1882, 0.5763], ["O", 0.7959, 0.1768, 0.5827], ["O", 0.4919, 0.9327, 0.7119], ["Si", 0.9054, 0.1983, 0.6071], ["O", 0.3819, 0.3217, 0.7599], ["O", 0.9285, 0.7155, 0.6871], ["O", 0.5717, 0.9409, 0.7898], ["O", 0.4671, 0.5188, 0.5748], ["Si", 0.984, 0.8235, 0.7067], ["O", 0.6634, 0.6132, 0.7121], ["Ta", 0.2336, 0.7359, 0.8065], ["Si", 0.0084, 0.3997, 0.6362], ["O", 0.6553, 0.3371, 0.7526], ["O", 0.294, 0.9365, 0.9648], ["O", 0.1138, 0.7953, 0.7108], ["O", 0.5525, 0.6933, 0.9349], ["Si", 0.4198, 0.9026, 0.6717], ["O", 0.1452, 0.7999, 0.632], ["O", 0.2232, 0.2725, 0.907], ["O", 0.2555, 0.2463, 0.7033], ["O", 0.9333, 0.627, 0.8526], ["O", 0.4177, 0.6137, 0.7062], ["O", 0.6404, 0.5603, 0.7915], ["O", 0.8373, 0.3652, 0.8934], ["Si", 0.4845, 0.479, 0.6218], ["O", 0.1933, 0.9175, 0.8934], ["O", 0.9069, 0.3204, 0.6261], ["Ta", 0.489, 0.6345, 0.5396], ["O", 0.0646, 0.1322, 0.9033], ["O", 0.9916, 0.7483, 0.9478], ["O", 0.3166, 0.825, 0.6818], ["O", 0.7968, 0.6905, 0.768], ["O", 0.5475, 0.0745, 0.9149], ["O", 0.9087, 0.5536, 0.9256], ["O", 0.7594, 0.7179, 0.919], ["O", 0.4147, 0.1686, 0.9688], ["O", 0.2599, 0.4758, 0.5678], ["O", 0.4292, 0.5831, 0.7847], ["O", 0.5768, 0.5574, 0.6406], ["Si", 0.6667, 0.25, 0.7897], ["Si", 0.3704, 0.9622, 0.539], ["O", 0.1412, 0.6756, 0.5664], ["O", 0.0367, 0.8571, 0.565], ["O", 0.7024, 0.8362, 0.5154], ["O", 0.2049, 0.2499, 0.526], ["O", 0.1582, 0.8699, 0.8038], ["O", 0.8352, 0.2858, 0.7137], ["O", 0.1626, 0.5984, 0.7973], ["Si", 0.4235, 0.6733, 0.7494], ["O", 0.9926, 0.3062, 0.5005], ["Si", 0.5255, 0.5382, 0.8141], ["Ta", 0.111, 0.5301, 0.5522], ["Si", 0.4404, 0.3029, 0.8032], ["O", 0.643, 0.1559, 0.9956], ["O", 0.7691, 0.2513, 0.5086], ["O", 0.1665, 0.4581, 0.5027], ["Si", 0.0213, 0.1435, 0.8577], ["Si", 0.5347, 0.8431, 0.5942], ["O", 0.9213, 0.8632, 0.4919], ["O", 0.7853, 0.6056, 0.6449], ["O", 0.9771, 0.931, 0.6783], ["O", 0.245, 0.1771, 0.6282], ["O", 0.7232, 0.2985, 0.8304], ["O", 0.7644, 0.8668, 0.8092], ["O", 0.7582, 0.1622, 0.7728], ["Si", 0.7238, 0.5886, 0.7555], ["O", 0.3399, 0.0702, 0.9035], ["O", 0.7218, 0.1866, 0.8991], ["O", 0.5701, 0.5838, 0.4972], ["O", 0.2676, 0.4585, 0.715], ["O", 0.0034, 0.0333, 0.5179], ["Si", 0.1737, 0.2167, 0.6669], ["Si", 0.5002, 0.2583, 0.5864], ["O", 0.8363, 0.4036, 0.9751], ["Si", 0.439, 0.1442, 0.9222], ["O", 0.7041, 0.4248, 0.6795], ["O", 0.9866, 0.541, 0.5196], ["O", 0.6387, 0.9197, 0.5863], ["O", 0.3113, 0.4562, 0.9662], ["O", 0.1026, 0.3266, 0.6573], ["O", 0.9501, 0.8338, 0.8755], ["O", 0.3465, 0.6554, 0.9127], ["O", 0.6992, 0.8648, 0.7338], ["O", 0.3399, 0.2757, 0.8339], ["O", 0.1647, 0.6078, 0.9734], ["O", 0.3708, 0.491, 0.6456], ["O", 0.9178, 0.8511, 0.7483], ["Ta", 0.2605, 0.5382, 0.9228], ["O", 0.697, 0.0543, 0.5285], ["Si", 0.8685, 0.1953, 0.7475], ["Si", 0.1284, 0.2139, 0.9343], ["Si", 0.7161, 0.1803, 0.5439], ["O", 0.5233, 0.3543, 0.6191], ["O", 0.5028, 0.4106, 0.8198], ["Si", 0.2013, 0.7649, 0.6751], ["O", 0.0295, 0.4255, 0.8188], ["O", 0.465, 0.0247, 0.5153], ["O", 0.029, 0.0207, 0.8395], ["O", 0.3942, 0.4301, 0.489], ["O", 0.4055, 0.8652, 0.9039], ["O", 0.5819, 0.8166, 0.8549], ["Si", 0.2672, 0.3407, 0.7371], ["Ta", 0.0858, 0.8843, 0.8561], ["O", 0.8443, 0.936, 0.5634], ["O", 0.305, 0.0421, 0.571], ["O", 0.7021, 0.5106, 0.9243], ["O", 0.9605, 0.2546, 0.7745], ["Si", 0.649, 0.9087, 0.829], ["O", 0.8979, 0.1874, 0.8551], ["Ta", 0.0667, 0.5621, 0.8417], ["O", 0.4263, 0.8735, 0.5694], ["O", 0.7386, 0.9977, 0.9387], ["Si", 0.0634, 0.3102, 0.797], ["O", 0.4403, 0.2616, 0.8999], ["O", 0.9158, 0.0915, 0.7238], ["Ta", 0.9077, 0.7036, 0.9051], ["O", 0.9683, 0.685, 0.6108], ["O", 0.3624, 0.6868, 0.5172], ["Si", 0.7497, 0.382, 0.7223], ["O", 0.0961, 0.1165, 0.681], ["O", 0.6042, 0.2333, 0.5595], ["Ta", 0.0644, 0.192, 0.522], ["Si", 0.0709, 0.7586, 0.5948], ["Si", 0.6744, 0.0637, 0.9038], ["O", 0.0985, 0.2254, 0.832], ["Si", 0.9755, 0.0625, 0.6813], ["Si", 0.6715, 0.6331, 0.9389], ["Si", 0.8245, 0.4536, 0.9284], ["O", 0.3642, 0.0064, 0.6502], ["O", 0.5954, 0.1589, 0.4585], ["O", 0.566, 0.7237, 0.5754], ["O", 0.223, 0.6342, 0.6729], ["O", 0.1257, 0.5255, 0.8912], ["O", 0.1632, 0.335, 0.767], ["O", 0.671, 0.622, 0.9886], ["O", 0.1291, 0.7227, 0.8553], ["Si", 0.9144, 0.6281, 0.6508], ["O", 0.309, 0.7378, 0.7566], ["O", 0.8035, 0.4852, 0.7463], ["Si", 0.3089, 0.9473, 0.9171], ["O", 0.5238, 0.756, 0.7536], ["O", 0.3559, 0.7482, 0.8386], ["O", 0.3273, 0.444, 0.8844], ["Si", 0.7186, 0.9339, 0.5475], ["O", 0.0536, 0.444, 0.593], ["Si", 0.7943, 0.2587, 0.869], ["Si", 0.5703, 0.8782, 0.7462], ["Si", 0.9505, 0.9182, 0.5358], ["O", 0.9722, 0.51, 0.6601], ["Ta", 0.3, 0.3787, 0.528], ["Si", 0.341, 0.0937, 0.6146], ["Ta", 0.4666, 0.737, 0.881], ["Si", 0.6828, 0.5525, 0.669], ["O", 0.5408, 0.214, 0.7991], ["O", 0.0392, 0.3044, 0.9486], ["O", 0.5043, 0.84, 0.6415], ["O", 0.1671, 0.1464, 0.9733], ["O", 0.1146, 0.1296, 0.4684], ["O", 0.4584, 0.1524, 0.6102], ["Si", 0.3289, 0.3114, 0.8813], ["O", 0.402, 0.2967, 0.5571], ["Si", 0.3182, 0.5481, 0.685]]}, "structure_after_r2scan": {"lattice_angstrom": [[12.272, 0.0, 0.0], [0.0, 12.272, 0.0], [0.0, 0.0, 33.092]], "sites_fractional": [["Ga", 0.0137, 0.9992, 0.456], ["Ga", 0.2137, 0.206, 0.4387], ["Ga", 0.0136, 0.4513, 0.4727], ["Ga", 0.2918, 0.7681, 0.4759], ["Ga", 0.5305, 0.0288, 0.4675], ["Ga", 0.7249, 0.2233, 0.4575], ["Ga", 0.4964, 0.4952, 0.456], ["Ga", 0.7867, 0.784, 0.4719], ["Sb", 0.1208, 0.378, 0.4095], ["Sb", 0.3814, 0.1061, 0.4136], ["Sb", 0.1336, 0.8538, 0.4212], ["Sb", 0.3791, 0.6381, 0.4168], ["Sb", 0.6302, 0.3762, 0.4146], ["Sb", 0.8717, 0.1175, 0.4148], ["Sb", 0.6343, 0.8772, 0.4222], ["Sb", 0.8792, 0.6142, 0.4282], ["Ga", 0.9929, 0.2441, 0.3685], ["Ga", 0.2422, 0.9891, 0.3708], ["Ga", 0.9932, 0.7398, 0.3747], ["Ga", 0.2561, 0.5089, 0.3697], ["Ga", 0.4985, 0.2492, 0.3713], ["Ga", 0.7454, 0.996, 0.3698], ["Ga", 0.5092, 0.7584, 0.3714], ["Ga", 0.7554, 0.5099, 0.3728], ["Sb", 0.125, 0.125, 0.3245], ["Sb", 0.375, 0.375, 0.3245], ["Sb", 0.125, 0.625, 0.3245], ["Sb", 0.375, 0.875, 0.3245], ["Sb", 0.625, 0.125, 0.3245], ["Sb", 0.875, 0.375, 0.3245], ["Sb", 0.625, 0.625, 0.3245], ["Sb", 0.875, 0.875, 0.3245], ["Ga", 0.0, 0.0, 0.2781], ["Ga", 0.25, 0.25, 0.2781], ["Ga", 0.0, 0.5, 0.2781], ["Ga", 0.25, 0.75, 0.2781], ["Ga", 0.5, 0.0, 0.2781], ["Ga", 0.75, 0.25, 0.2781], ["Ga", 0.5, 0.5, 0.2781], ["Ga", 0.75, 0.75, 0.2781], ["Sb", 0.125, 0.375, 0.2318], ["Sb", 0.375, 0.125, 0.2318], ["Sb", 0.125, 0.875, 0.2318], ["Sb", 0.375, 0.625, 0.2318], ["Sb", 0.625, 0.375, 0.2318], ["Sb", 0.875, 0.125, 0.2318], ["Sb", 0.625, 0.875, 0.2318], ["Sb", 0.875, 0.625, 0.2318], ["Ga", 0.0, 0.25, 0.1854], ["Ga", 0.25, 0.0, 0.1854], ["Ga", 0.0, 0.75, 0.1854], ["Ga", 0.25, 0.5, 0.1854], ["Ga", 0.5, 0.25, 0.1854], ["Ga", 0.75, 0.0, 0.1854], ["Ga", 0.5, 0.75, 0.1854], ["Ga", 0.75, 0.5, 0.1854], ["Sb", 0.125, 0.125, 0.1391], ["Sb", 0.375, 0.375, 0.1391], ["Sb", 0.125, 0.625, 0.1391], ["Sb", 0.375, 0.875, 0.1391], ["Sb", 0.625, 0.125, 0.1391], ["Sb", 0.875, 0.375, 0.1391], ["Sb", 0.625, 0.625, 0.1391], ["Sb", 0.875, 0.875, 0.1391], ["Ga", 0.0048, 0.9919, 0.0872], ["Ga", 0.2418, 0.2563, 0.0951], ["Ga", 0.9983, 0.5029, 0.0947], ["Ga", 0.2449, 0.7592, 0.0919], ["Ga", 0.5085, 0.9886, 0.0946], ["Ga", 0.7514, 0.2466, 0.0896], ["Ga", 0.5035, 0.4961, 0.0945], ["Ga", 0.759, 0.7482, 0.0907], ["Sb", 0.1129, 0.3754, 0.0476], ["Sb", 0.3659, 0.1151, 0.0582], ["Sb", 0.1424, 0.8795, 0.0378], ["Sb", 0.3791, 0.6258, 0.0505], ["Sb", 0.61, 0.3659, 0.0456], ["Sb", 0.8791, 0.13, 0.0379], ["Sb", 0.6423, 0.8861, 0.0426], ["Sb", 0.8977, 0.6319, 0.0433], ["Ga", 0.9636, 0.2982, 0.9942], ["Ga", 0.2799, 0.0599, 0.9899], ["Ga", 0.0731, 0.7081, 0.9927], ["Ga", 0.2419, 0.5069, 0.0095], ["Ga", 0.5077, 0.1947, 0.0083], ["Ga", 0.7287, 0.0385, 0.9895], ["Ga", 0.5466, 0.7142, 0.0143], ["Ga", 0.7566, 0.4927, 0.0153], ["O", 0.287, 0.8927, 0.5056], ["O", 0.6803, 0.9943, 0.8568], ["O", 0.9105, 0.1003, 0.64], ["O", 0.5136, 0.5916, 0.8514], ["Si", 0.7886, 0.8133, 0.7606], ["O", 0.9938, 0.1852, 0.5719], ["O", 0.7793, 0.1667, 0.585], ["O", 0.4829, 0.9256, 0.7103], ["Si", 0.8949, 0.1907, 0.6052], ["O", 0.3798, 0.3057, 0.7586], ["O", 0.9219, 0.7082, 0.6831], ["O", 0.5674, 0.9345, 0.7872], ["O", 0.4602, 0.5044, 0.5729], ["Si", 0.9786, 0.8146, 0.7035], ["O", 0.659, 0.6004, 0.709], ["Ta", 0.227, 0.7226, 0.8039], ["Si", 0.001, 0.3908, 0.6336], ["O", 0.6572, 0.3266, 0.7506], ["O", 0.2915, 0.9331, 0.9613], ["O", 0.1069, 0.7822, 0.7093], ["O", 0.556, 0.6829, 0.925], ["Si", 0.4103, 0.8952, 0.6703], ["O", 0.1389, 0.789, 0.6309], ["O", 0.2227, 0.2673, 0.9046], ["O", 0.2513, 0.241, 0.7008], ["O", 0.9304, 0.6127, 0.8527], ["O", 0.4152, 0.6081, 0.7019], ["O", 0.6395, 0.5495, 0.7884], ["O", 0.8262, 0.3582, 0.8945], ["Si", 0.4783, 0.4642, 0.6195], ["O", 0.1867, 0.9056, 0.8913], ["O", 0.898, 0.3121, 0.625], ["Ta", 0.4832, 0.6237, 0.5388], ["O", 0.0645, 0.1269, 0.903], ["O", 0.0014, 0.7387, 0.9451], ["O", 0.3087, 0.816, 0.6804], ["O", 0.7918, 0.6824, 0.764], ["O", 0.5453, 0.0583, 0.9117], ["O", 0.9105, 0.5425, 0.9255], ["O", 0.7654, 0.7113, 0.9242], ["O", 0.4105, 0.1378, 0.9672], ["O", 0.251, 0.4678, 0.5672], ["O", 0.4286, 0.5673, 0.7788], ["O", 0.5723, 0.5404, 0.6384], ["Si", 0.6687, 0.2405, 0.788], ["Si", 0.3645, 0.9569, 0.5372], ["O", 0.1392, 0.671, 0.5642], ["O", 0.033, 0.8521, 0.5641], ["O", 0.6999, 0.8245, 0.5158], ["O", 0.1934, 0.249, 0.5233], ["O", 0.1496, 0.8573, 0.802], ["O", 0.8376, 0.2762, 0.7123], ["O", 0.1587, 0.5833, 0.7965], ["Si", 0.4184, 0.6634, 0.746], ["O", 0.9863, 0.3067, 0.4956], ["Si", 0.5229, 0.5269, 0.8096], ["Ta", 0.1038, 0.5257, 0.551], ["Si", 0.4417, 0.2901, 0.8014], ["O", 0.6354, 0.1511, 0.9895], ["O", 0.7718, 0.2339, 0.5097], ["O", 0.1622, 0.4586, 0.5012], ["Si", 0.02, 0.1352, 0.8575], ["Si", 0.5303, 0.8342, 0.5932], ["O", 0.9174, 0.8522, 0.4915], ["O", 0.7799, 0.5949, 0.6416], ["O", 0.9765, 0.9222, 0.6751], ["O", 0.2397, 0.1711, 0.626], ["O", 0.7249, 0.2913, 0.8283], ["O", 0.7595, 0.8584, 0.8053], ["O", 0.7595, 0.1521, 0.7712], ["Si", 0.7212, 0.5785, 0.7522], ["O", 0.3366, 0.0582, 0.8989], ["O", 0.7158, 0.1764, 0.8959], ["O", 0.5681, 0.5792, 0.4966], ["O", 0.2693, 0.4507, 0.7151], ["O", 0.9988, 0.0266, 0.5154], ["Si", 0.1689, 0.2102, 0.6648], ["Si", 0.4908, 0.2454, 0.5835], ["O", 0.8391, 0.3953, 0.9764], ["Si", 0.437, 0.1263, 0.9191], ["O", 0.7046, 0.4123, 0.6771], ["O", 0.9818, 0.5382, 0.5178], ["O", 0.639, 0.9054, 0.5872], ["O", 0.3122, 0.4452, 0.9654], ["O", 0.0956, 0.3183, 0.6549], ["O", 0.9433, 0.8208, 0.873], ["O", 0.3469, 0.6445, 0.9108], ["O", 0.6912, 0.8559, 0.7303], ["O", 0.3459, 0.2631, 0.8339], ["O", 0.1693, 0.601, 0.9722], ["O", 0.3655, 0.4772, 0.6441], ["O", 0.9106, 0.8433, 0.7444], ["Ta", 0.2624, 0.5276, 0.9219], ["O", 0.6868, 0.0419, 0.5288], ["Si", 0.8694, 0.1844, 0.7457], ["Si", 0.1283, 0.2116, 0.9328], ["Si", 0.708, 0.1678, 0.5438], ["O", 0.5156, 0.339, 0.617], ["O", 0.5036, 0.399, 0.8163], ["Si", 0.1951, 0.7532, 0.6738], ["O", 0.0271, 0.4114, 0.8184], ["O", 0.4525, 0.0296, 0.514], ["O", 0.0224, 0.0117, 0.8402], ["O", 0.3906, 0.4279, 0.4887], ["O", 0.3987, 0.853, 0.899], ["O", 0.5779, 0.8062, 0.8505], ["Si", 0.266, 0.3313, 0.7359], ["Ta", 0.0788, 0.8725, 0.8539], ["O", 0.8418, 0.931, 0.5622], ["O", 0.2939, 0.0292, 0.5701], ["O", 0.7025, 0.5063, 0.9302], ["O", 0.9628, 0.2415, 0.7725], ["Si", 0.6451, 0.8994, 0.8259], ["O", 0.8986, 0.1851, 0.8554], ["Ta", 0.064, 0.5493, 0.8414], ["O", 0.4286, 0.8707, 0.5661], ["O", 0.7394, 0.9918, 0.9369], ["Si", 0.0633, 0.2984, 0.796], ["O", 0.4394, 0.2493, 0.9019], ["O", 0.9136, 0.0805, 0.7212], ["Ta", 0.909, 0.6926, 0.9055], ["O", 0.964, 0.6745, 0.6074], ["O", 0.3574, 0.6778, 0.517], ["Si", 0.751, 0.3716, 0.7201], ["O", 0.0937, 0.1088, 0.6791], ["O", 0.5938, 0.2245, 0.5554], ["Ta", 0.0533, 0.1912, 0.5183], ["Si", 0.0666, 0.7513, 0.5926], ["Si", 0.6735, 0.0521, 0.9012], ["O", 0.0992, 0.2119, 0.8304], ["Si", 0.9737, 0.0536, 0.6788], ["Si", 0.6678, 0.6316, 0.9407], ["Si", 0.8231, 0.4461, 0.9301], ["O", 0.3531, 0.9991, 0.6495], ["O", 0.5949, 0.1561, 0.4585], ["O", 0.5563, 0.712, 0.5761], ["O", 0.2184, 0.6227, 0.6711], ["O", 0.128, 0.5125, 0.8901], ["O", 0.1633, 0.325, 0.7662], ["O", 0.6566, 0.6268, 0.9904], ["O", 0.122, 0.7104, 0.8533], ["Si", 0.9088, 0.619, 0.6476], ["O", 0.3015, 0.7223, 0.7535], ["O", 0.8033, 0.4768, 0.7433], ["Si", 0.3039, 0.9348, 0.9132], ["O", 0.5165, 0.7485, 0.7516], ["O", 0.3486, 0.7303, 0.8353], ["O", 0.3333, 0.4344, 0.8834], ["Si", 0.7154, 0.9225, 0.5476], ["O", 0.0443, 0.4342, 0.5903], ["Si", 0.7913, 0.2525, 0.8683], ["Si", 0.5632, 0.8706, 0.7438], ["Si", 0.9472, 0.9121, 0.5341], ["O", 0.9668, 0.5016, 0.6578], ["Ta", 0.2933, 0.3745, 0.5265], ["Si", 0.3324, 0.0835, 0.6127], ["Ta", 0.4666, 0.7238, 0.8782], ["Si", 0.6794, 0.539, 0.6661], ["O", 0.5432, 0.2024, 0.7972], ["O", 0.0395, 0.3018, 0.9473], ["O", 0.4942, 0.8336, 0.6399], ["O", 0.1725, 0.1488, 0.9719], ["O", 0.1077, 0.1269, 0.466], ["O", 0.4517, 0.1376, 0.6069], ["Si", 0.3323, 0.3027, 0.8808], ["O", 0.3905, 0.2861, 0.5559], ["Si", 0.3153, 0.5382, 0.6831]]}, "definitions": "The barrier for holes is the channel's valence edge less the insulator's, and that for electrons is the insulator's conduction edge less the channel's. By our own rule, the glass's valence edge passes over one filled level for every 20 anions, which in oxides usually puts it 0.2 to 0.7 eV under the highest, and with nitrogen can put it further. Its conduction edge passes over up to as many empty levels that are spread over fewer than ten atoms.", "run_times": ["r²SCAN and HSE06 on the channel's crystal in our DFT code (8 atoms): 64 s on 16 vCPUs (AMD EPYC).", "melt, quench and vibrations of the glass with PET-MAD, 6 runs (124 atoms): 1,035 to 2,204 s each on 4 vCPUs (AMD EPYC, Intel Xeon).", "r²SCAN relaxation of the glass in our DFT code, 6 runs (124 atoms): 179 to 843 s each on 16 vCPUs (AMD EPYC).", "levels of the glass in our DFT code, once with HSE06 and twice with dielectric-dependent PBE0, 6 runs (124 atoms): 319 to 1,192 s each on 16 vCPUs (AMD EPYC, Intel Xeon).", "melt and quench of the insulator on the channel with PET-MAD, 10 runs (255 atoms): 961 to 4,937 s each on 16 vCPUs (AMD EPYC, Intel Xeon).", "r²SCAN relaxation of the stack in our DFT code, 10 runs (255 atoms): 377 to 817 s each on 16 vCPUs (AMD EPYC, Intel Xeon)."]}